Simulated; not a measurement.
{"formula": "Y2Pd2Cu", "space_group": "C2/m", "property": "relaxed structure and formation energy", "method": {"name": "r²SCAN", "program": "dft", "known_error": "On alloys and other crystals with few anions or none in our tests, it missed measured formation enthalpies by 0.05 eV per atom and volumes by 1.5% on average. Its competing phases and elements may have used any of our builds. Put on one zero, their energies agreed within 0.13 meV per atom in nine of ten, but about one magnetic run in fifty ended in another state."}, "notes": ["A learned potential took the relaxation's first steps, and DFT finished it. No distortion of lower symmetry was looked for, except any that an order of spins or orbitals brings, so the crystal may be unstable against one.", "The hull is built from a list of measured and predicted phases of these elements, in the same method. Most of those were relaxed by a learned potential and then loosely by DFT, which in a few left the potential's cell as it was.", "In our tests the cohesive energies of 22 transition metals missed by 0.4 eV per atom on average, and a compound carries its elements' errors in proportion.", "The states at the Fermi level are averaged over about 0.1 eV.", "A label such as Y1 counts that element's sites, in the structure's order.", "The formation energy is relative to hcp Y (ferromagnetic in r²SCAN, unlike the real metal; the moments lower that metal by about 40 meV per Y atom), fcc Pd (ferromagnetic in r²SCAN, unlike the real metal; the moments lower that metal by about 10 meV per Pd atom) and fcc Cu.", "Our list of phases has no other structure of this formula, so none was compared."], "values": {"formation_energy_eV_per_atom": -0.706, "energy_above_hull_meV_per_atom": 44, "cohesive_energy_eV_per_atom": 4.77, "band_gap_eV": 0.0, "states_at_fermi_level_per_eV_per_atom": 0.51, "unenhanced_sommerfeld_coefficient_mJ_per_K2_per_mol_of_atoms": 1.21, "density_g_per_cm3": 7.49, "volume_Å3_per_atom": 20.14, "magnetic_order": "none", "dimensions_of_bonding": 3, "is_polar": false, "nearest_neighbours_Å": {"Pd–Cu": 2.52, "Y–Pd": 2.86, "Y–Cu": 2.9}, "neighbours": {"Y1": "3 Cu (2 at 2.90 and 1 at 2.95 Å), 7 Pd at 2.96 to 3.25 Å and 2 Y at 3.53 and 3.67 Å", "Y2": "5 Pd (1 at 2.86, 2 at 2.96 and 2 at 3.05 Å), 2 Cu at 2.98 Å and 8 Y at 3.58 to 3.88 Å [1 more Pd at 3.49 Å]", "Pd1": "3 Cu (2 at 2.52 and 1 at 2.70 Å), 3 Pd (1 at 2.94 and 2 at 3.17 Å) and 5 Y (2 at 2.96, 2 at 3.05 and 1 at 3.25 Å)", "Pd2": "1 Cu at 2.63 Å, 7 Y at 2.86 to 3.07 Å and 1 Pd at 2.86 Å", "Cu": "4 Pd (2 at 2.52, 1 at 2.63 and 1 at 2.70 Å) and 5 Y (2 at 2.90, 1 at 2.95 and 2 at 2.98 Å)"}, "shortest_distances_of_other_pairs_Å": {"Cu–Cu": 3.88}, "lowest_mixture_of_other_formulas": [{"formula": "YPd", "space_group": "Cmcm", "share_of_atoms": 0.48, "formation_energy_eV_per_atom": -0.921, "structure_is_from": "the Materials Project"}, {"formula": "Y3Pd4", "space_group": "R-3", "share_of_atoms": 0.28, "formation_energy_eV_per_atom": -0.933, "structure_is_from": "the Materials Project"}, {"formula": "YCu5", "space_group": "P6/mmm", "share_of_atoms": 0.24, "formation_energy_eV_per_atom": -0.194, "structure_is_from": "the Materials Project"}], "energy_above_that_mixture_meV_per_atom": 44}, "structure": {"cell": {"a": 10.187, "b": 3.885, "c": 11.01, "beta": 112.4}, "sites": [["Y", "4i", 0.0004, 0, 0.1604], ["Y", "4i", 0.1826, 0, 0.6101], ["Pd", "4i", 0.3442, 0, 0.9528], ["Pd", "4i", 0.4644, 0, 0.6138], ["Cu", "4i", 0.2973, 0, 0.1784]], "relaxed_in": "r²SCAN", "before_relaxation": {"source": "a calculated one from the Alexandria database", "space_group": "C2/m", "cell": {"a": 10.287, "b": 3.896, "c": 11.086, "beta": 112.04}, "sites": [["Y", "4i", 0.0025, 0, 0.1611], ["Y", "4i", 0.182, 0, 0.6096], ["Pd", "4i", 0.3452, 0, 0.9537], ["Pd", "4i", 0.463, 0, 0.6132], ["Cu", "4i", 0.2989, 0, 0.1806]]}}, "notes_on_the_results": {"notes": ["No lower state came from starting with parallel or opposed spins."]}, "run_times": {"relaxation_and_ground_state": ["The learned potential PET-MAD, first guess at the structure, which DFT may not use (10 atoms): 14 s on 4 vCPUs (AMD EPYC).", "r²SCAN single point, 4 runs (10 atoms): from 24 s (180 k-points, light settings) to 32 s (48 k-points, spin-polarised) on 4 vCPUs (Intel Xeon), summing to 1.8 min.", "r²SCAN single point, 9 runs: from 8 s (10 atoms, 180 k-points, spin-polarised, light settings) to 65 s (20 atoms, 100 k-points, spin-polarised, light settings) on 16 vCPUs, summing to 3.5 min.", "r²SCAN relaxation, 2 runs (10 atoms, 5 steps): 22 s (200 k-points) and 27 s (540 k-points) on 16 vCPUs (Intel Xeon).", "r²SCAN single point with band energies (10 atoms, 240 k-points, bands at 318 k-points): 32 s on 16 vCPUs (Intel Xeon).", "Together these used 86 vCPU-minutes."]}}